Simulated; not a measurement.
{"formula": "Ag2Sc2USe6", "space_group": "C2/m", "property": "band gap", "method": {"name": "HSE06, without phonons or spin–orbit coupling", "program": "dft", "known_error": "We have no test on such magnets, and in our tests on four magnetic dioxides of actinides HSE06 missed the measured gap by 0.3 eV on average."}, "notes": ["Whether the gap is direct is judged in the zone of the magnetic cell, which is twice as large as the crystal's primitive cell and folds its bands.", "Spin–orbit coupling, which is left out, splits a partly filled f shell, and may change this gap markedly.", "The remaining notes are on the crystal's structure and ground state.", "A partly filled 5f shell has several states in r²SCAN, and a calculation can end in one that is up to 0.1 eV per atom above the lowest, with another gap and another ranking of the magnetic orders.", "The ground state's moments on uranium are the spins alone, without the orbital moments that spin–orbit coupling brings. The real moments on uranium, and their order, may be quite different, or they may vanish.", "r²SCAN puts the filled 5f levels of uranium too high and the empty ones too low, so the real gap may be much wider than r²SCAN's.", "r²SCAN+rVV10 can choose the wrong magnetic order, or give one to a crystal that really has none."], "structure": {"cell": {"a": 6.892, "b": 11.983, "c": 6.661, "beta": 102.22}, "sites": [["Ag", "4g", 0, 0.1221, 0], ["Sc", "4h", 0, 0.3335, 0.5], ["U", "2c", 0, 0, 0.5], ["Se", "4i", 0.302, 0, 0.2665], ["Se", "8j", 0.222, 0.1744, 0.7324]], "relaxed_in": "r²SCAN+rVV10", "starting_structure": "a calculated one from the Alexandria database"}, "values": {"band_gap_eV": 2.09, "gap_type": "indirect", "least_direct_gap_eV": 2.23, "band_gap_with_spin_orbit_eV": null}, "ground_state": {"method": "r²SCAN+rVV10", "program": "dft", "energy_above_hull_meV_per_atom": 33, "band_gap_eV": 0.71, "band_gap_with_spin_orbit_eV": 0.7, "magnetic_order": "antiferromagnetic"}, "notes_on_the_results": {"notes": ["HSE06 with spin–orbit coupling isn't set up here for magnets. The change that the coupling makes in r²SCAN+rVV10 would leave a gap of 2.08 eV, but what it does to this partly filled shell there needn't hold in HSE06."]}, "run_times": {"this_property": ["HSE06 single point with band energies, 2 runs (22 atoms, 12 k-points, bands at 7 k-points, spin-polarised): 25 to 42 min each on 16 vCPUs.", "PBEsol+U single point, with its SCF unconverged, 2 runs (22 atoms, 8 k-points, spin-polarised): 5.3 to 10 min each on 4 vCPUs (Intel Xeon).", "PBEsol+U single point (22 atoms, 8 k-points, spin-polarised): 1.8 min on 16 vCPUs (AMD EPYC).", "PBEsol+U single point (22 atoms, 8 k-points, spin-polarised): 86 s on 4 vCPUs (Intel Xeon).", "PBEsol+U search for the lowest filling of the orbitals (22 atoms, 8 k-points, spin-polarised, light settings): 17 min on 4 vCPUs (Intel Xeon).", "Together these used 21 vCPU-hours."]}}